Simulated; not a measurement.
{"formula": "Sc6UO12", "space_group": "R-3", "property": "band gap", "method": {"name": "HSE06, without phonons or spin–orbit coupling, but for the values that name the coupling", "program": "dft", "known_error": "In our three tests on gaps that end in an empty f level, HSE06 without spin–orbit coupling lay 0 to 1.1 eV above the measured optical gap."}, "notes": ["HSE06's band edges were sought on its k-mesh, at points where the ground state's bands lie at or near their edges, and where its own levels pointed to a narrower gap. So a place that symmetry doesn't fix is usually taken from those bands, and is only rough.", "The change that spin–orbit coupling makes to the gap is from HSE06 made self-consistent with it.", "Coordinates of k are in the reciprocal axes of the conventional cell."], "structure": {"cell": {"a": 9.442, "c": 8.784}, "sites": [["Sc", "18f", 0.0274, 0.2446, 0.6358], ["U", "3a", 0, 0, 0], ["O", "18f", 0.0194, 0.1961, 0.8775], ["O", "18f", 0.0221, 0.2127, 0.3917]], "relaxed_in": "r²SCAN", "starting_structure": "a calculated one from the Alexandria database"}, "values": {"band_gap_eV": 3.92, "gap_type": "indirect", "valence_top_at": "near k = (0.19, 0.21, 0.1)", "conduction_bottom_at": "zone-boundary point k = (0, 1, 0.5)", "least_direct_gap_eV": 3.98, "least_direct_gap_at": "near k = (0.19, 0.21, 0.1)", "band_gap_with_spin_orbit_eV": 3.63, "least_direct_gap_with_spin_orbit_eV": 3.69}, "ground_state": {"method": "r²SCAN", "program": "dft", "energy_above_hull_meV_per_atom": 7, "band_gap_eV": 2.31, "band_gap_with_spin_orbit_eV": 2.01, "magnetic_order": "none"}, "run_times": {"this_property": ["HSE06 single point with band energies, 2 runs (19 atoms): 46 s (3×3×3 k-mesh, bands at 2 k-points) and 2.6 min (54 k-points, bands at 5 k-points) on 16 vCPUs.", "HSE06+SOC single point with band energies (19 atoms, 3×3×3 k-mesh, bands at 2 k-points): 5.3 min on 16 vCPUs (Intel Xeon).", "Together these used 2.3 vCPU-hours."]}}